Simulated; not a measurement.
{"property": "XPS core-level shifts at a defect", "host": "monoclinic ZrO₂", "formula": "ZrO2", "space_group": "P2_1/c", "defect": "Cu on a site of Zr", "symbol": "Cu_Zr(-3)", "charge": -3, "series": ["Core-level shifts of the host's atoms around a guest on a site of Zr in monoclinic ZrO₂"], "method": "Every value is calculated by DFT, and not measured, in the plane-wave PAW program VASP 6.6.1. The cell has 144 sites, on a lattice from r²SCAN in our DFT code, with one mean-value k-point, a cutoff of 410 eV, a finer grid for the density than usual and the PAW files Cu, O and Zr_sv. The start is the lowest state of this charge in an earlier search of many sites, shapes and spins, in r²SCAN and HSE06. Its relaxation is in the meta-GGA r²SCAN, as a closed shell. That state's bonds, charges and core levels are used to choose at most three atoms, within 5.5 Å of the defect. On that structure, r²SCAN, the screened hybrid HSE06 and the GGA PBEsol give each one's binding energy as the difference of two total energies (ΔSCF), without and with a whole core hole. Its electron leaves the cell, the valence electrons relax, and the atoms and the other core electrons are held. The hole has no spin, and there is no spin–orbit coupling. Such an energy holds a constant of the PAW file, so only its shift is given, from a reference in the same supercell. Our own code aligns each cell with the perfect one by its far atoms' core levels, and takes out the potential of a charged defect's images, as Kumagai and Oba's point charges (Phys. Rev. B 89, 195205) in the crystal's calculated static permittivity. Bader charges are from critic2, with the smooth valence density summed in the whole density's basins, so they can differ from all-electron ones. The warm-ups start from neutral atoms' density, which in a charged cell draws a harmless warning from VASP's mixer (BRMIX).", "definitions": "A positive shift is to a higher binding energy. It's that between two peaks of one sample, with one Fermi level, in the limit of few defects. A defect that moves the Fermi level also moves all the peaks together, which isn't counted. A charged defect's own potential is counted, with no screening by free carriers or by a nearby defect of the other sign. The initial-state part is from the Kohn–Sham core level in the ground state, and the screening part is the rest, which is negative where the electrons screen the hole better than at the reference. The final state is the one that an SCF with a closed shell reached, and there are no satellites, widths or intensities. Few atoms lie beside a dilute defect, so a shift doesn't show that its peak could be seen. A small v is a vacancy.", "lab_check": "This method missed its lab check, whose mark was a mean miss of 25%. On 36 shifts of a host's atom with one or two known bonds changed, r²SCAN's mean miss was 0.63 eV, or 56% of the measured shifts' mean size (59% in HSE06 and 52% in PBEsol). Of the 34 that were measured at 0.3 eV or more, it gave 33 the right sign and 1 almost no shift, but it gave the smaller shift of Si–H in silicon the wrong sign. All are lines of O, C, Si, Ge or As, so no metal's line was checked, and none was measured at a lone defect in a bulk crystal. They are of the same bond at a surface, at an interface or in a film, where its strain, screening and charge differ. Our shift was too large in 13 of the 14 where our defect was charged (mostly O–H), and too small in 15 of the 22 where it was neutral. On 6 shifts between two forms of a guest, mostly in heavily doped or implanted samples, r²SCAN's mean miss was 2.55 eV (89%), with every sign right. Most of that miss is from two shifts in SiO₂ between forms of opposite charge, which it made about 2.5 times too large.", "known_error": "In our tests in r²SCAN, a cell about twice as large moved 35 shifts at 16 charged defects by a mean 0.02 eV (1.5% of their mean size) and at most 0.08, and 12 shifts at 6 neutral ones by a mean 0.04 eV (6%) and at most 0.15, at a deep defect in silicon. A cutoff of 600 eV with harder PAW files for the light elements moved 20 shifts by a mean 0.01 eV (0.7%). Like atoms' core levels in the perfect cells differ by up to 0.04 eV, and mostly by under 0.01, so a shift of under 0.1 eV means little. Searching 47 defects again, with three times the random moves, found a state that was over 0.1 eV lower at 5 of their 154 stable charges (3%), all in oxides.", "notes": ["Cu's own line isn't given, as this defect is the reference for Cu's other forms in this crystal."], "lines": [{"line": "O 1s", "atom": "O4", "which": "the O whose bonds the defect changes most, or one of several such, which is on or near a site of its own, 2.0 Å from the nearest part of the defect", "neighbours_in_r²SCAN": "2 Zr at 1.96 to 2.05 Å and 1 Cu at 1.97 Å", "Bader_charge_in_r²SCAN_e": -1.26, "against": "the line of O on the same kind of site in the perfect crystal", "shift_eV": {"r²SCAN": -0.79, "HSE06": -0.93, "PBEsol": -0.72}, "shift_from_the_mean_line_of_all_its_sites_eV": {"r²SCAN": -1.01, "HSE06": -1.18, "PBEsol": -0.94}, "agreement_between_methods": "The three methods agree on the sign. They span 0.21 eV, or 26% of their mean size.", "parts_in_r²SCAN_eV": {"initial_state": -0.7, "screening": -0.09}, "alignment_and_images_included_in_r²SCAN_eV": -0.56, "reference_sites_in_r²SCAN": [{"share": 0.5, "neighbours": "4 Zr at 2.15 to 2.27 Å", "Bader_charge_e": -1.36, "shift_from_the_mean_eV": 0.22}, {"is_this_atom's": true, "share": 0.5, "neighbours": "3 Zr at 2.05 to 2.16 Å", "Bader_charge_e": -1.3, "shift_from_the_mean_eV": -0.22}]}, {"line": "O 1s", "atom": "O11", "which": "of the O at and around the defect, the one with the largest initial-state shift, which is on or near a site of its own, 3.1 Å from the nearest part of the defect", "neighbours_in_r²SCAN": "3 Zr at 2.05 to 2.17 Å", "Bader_charge_in_r²SCAN_e": -1.32, "against": "the line of O on the same kind of site in the perfect crystal", "shift_eV": {"r²SCAN": -1.21, "HSE06": -1.3, "PBEsol": -1.18}, "shift_from_the_mean_line_of_all_its_sites_eV": {"r²SCAN": -0.98, "HSE06": -1.05, "PBEsol": -0.95}, "agreement_between_methods": "The three methods agree on the sign. They span 0.12 eV, or 10% of their mean size.", "parts_in_r²SCAN_eV": {"initial_state": -1.14, "screening": -0.07}, "alignment_and_images_included_in_r²SCAN_eV": -0.54, "reference_sites_in_r²SCAN": [{"is_this_atom's": true, "share": 0.5, "neighbours": "4 Zr at 2.15 to 2.27 Å", "Bader_charge_e": -1.36, "shift_from_the_mean_eV": 0.22}, {"share": 0.5, "neighbours": "3 Zr at 2.05 to 2.16 Å", "Bader_charge_e": -1.3, "shift_from_the_mean_eV": -0.22}]}, {"line": "Zr 3d", "atom": "Zr17", "which": "of the Zr at and around the defect, the one with the largest initial-state shift, which is on or near a site of its own, 4.1 Å from the nearest part of the defect", "neighbours_in_r²SCAN": "7 O at 1.95 to 2.32 Å", "Bader_charge_in_r²SCAN_e": 2.63, "against": "the line of Zr in the perfect crystal", "note": "With the hole the lowest empty level lies only 0.16 eV in r²SCAN and 0.17 eV in PBEsol above the highest filled one, at this k-point. So some charge may have fallen towards that hole, or another final state may lie close by, and this shift is less sure.", "shift_eV": {"r²SCAN": -0.91, "HSE06": -0.88, "PBEsol": -0.87}, "agreement_between_methods": "The three methods agree on the sign. They span 0.04 eV, or 5% of their mean size.", "parts_in_r²SCAN_eV": {"initial_state": -0.8, "screening": -0.11}, "alignment_and_images_included_in_r²SCAN_eV": -0.52, "reference_sites_in_r²SCAN": [{"neighbours": "7 O at 2.05 to 2.27 Å", "Bader_charge_e": 2.67}]}], "structure_in_r²SCAN": {"shape": "One Cu lies 0.78 Å from a 7-fold site of Zr, with 4 O at 1.94 to 2.51 Å.", "largest_force_eV_per_Å": 0.04, "triplet_above_the_closed_shell_at_this_structure_and_k_point_eV": 2.04, "nearest_and_most_shifted_atoms": {"columns": "atom, x, y and z (Å from the defect's middle), Bader charge (e), and initial-state shift (eV; O 1s and Zr 3d) from its own site in the perfect crystal, or for one of the defect's own atoms from its reference", "rows": ["Cu1 0.000 0.000 0.000 +0.79 –", "O2 -0.733 -1.794 0.086 -1.25 -0.65", "O3 1.130 1.355 0.871 -1.32 -0.57", "O4 -1.420 0.977 -0.955 -1.26 -0.70", "O5 1.745 -1.384 1.155 -1.33 -1.03", "O6 -0.349 -0.867 -2.738 -1.24 -1.05", "O7 1.630 1.495 -1.901 -1.30 -0.90", "Zr8 0.003 -2.322 1.956 +2.63 -0.65", "O9 -1.757 1.784 1.740 -1.32 -0.42", "O10 -1.230 -0.855 2.745 -1.32 -0.44", "O11 2.179 -1.416 -1.752 -1.32 -1.14", "Zr12 2.217 0.228 2.406 +2.65 -0.56", "Zr13 -1.968 0.243 -2.786 +2.64 -0.78", "Zr14 0.007 2.846 2.002 +2.65 -0.45", "Zr15 -2.512 2.427 -0.211 +2.62 -0.74", "Zr16 2.626 2.378 -0.218 +2.66 -0.56", "Zr17 0.863 -2.319 -3.224 +2.63 -0.80"]}, "primitive_cell_Å": ["5.1534 0.0000 -0.0098", "0.0000 5.2249 0.0000", "-0.8617 0.0000 5.2606"], "supercell_matrix": [[-1, -2, -1], [1, -2, 1], [-2, 1, 1]], "nearest_image_Å": 12.5}, "run_times": ["r²SCAN relaxation in VASP, with core levels and a triplet's single point (144 atoms): 3,007 s on 16 vCPUs (Intel Xeon).", "r²SCAN relaxation of the perfect cell in VASP, with core levels (144 atoms): 244 s on 16 vCPUs (Intel Xeon).", "r²SCAN single point in VASP, and its Bader charges in critic2, 2 runs (144 atoms): 429 to 491 s each on 16 vCPUs (AMD EPYC).", "r²SCAN single points without a core hole and with each, in VASP, from a semilocal warm-up, 3 runs (144 atoms): 432 to 2,031 s each on 16 vCPUs (AMD EPYC, Intel Xeon).", "HSE06 single point without a core hole, in VASP, from a semilocal warm-up, 2 runs (144 atoms): 681 to 1,387 s each on 16 vCPUs (AMD EPYC, Intel Xeon).", "HSE06 single point with a core hole, in VASP, from a semilocal warm-up, 6 runs (144 atoms): 877 to 2,848 s each on 16 vCPUs (AMD EPYC).", "PBEsol single points without a core hole and with each, in VASP, from a semilocal warm-up, 3 runs (144 atoms): 347 to 1,092 s each on 16 vCPUs (AMD EPYC).", "PBEsol single point without a core hole, in VASP, from a semilocal warm-up (144 atoms): 203 s on 16 vCPUs (AMD EPYC)."]}